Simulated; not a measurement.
{"formula": "MgIrPdAl", "space_group": "F-43m", "property": "orbital make-up of the electronic states", "method": {"name": "r²SCAN, with Löwdin's projections of the states", "program": "our DFT code", "known_error": "In our tests on 61 crystals, our DFT code and VASP agreed within 0.05 eV on a centre and 1 point on a share nine times in ten, but another choice of orbitals often changes a share by 10 to 60% of itself, and typically moves a centre by 0.1 eV, or by 0.3 for an early metal's d and 0.7 for a metal's p."}, "notes": ["Our DFT code projects the states on free atoms' orbitals, made orthogonal by Löwdin's method, and our own script averages over energy, so counts and shares are approximate.", "A shell's centre is the mean energy of the middle 80% of its filled states, over all its element's atoms, and its marks are the means around their 10% and 90% points. Its count includes its share of the bonds, so a formally empty shell has one too.", "Energies are from the Fermi level, and states are counted down to −12 eV, or −17 for Al 3p. A shell may have gaps between its marks, so its centre is a mean and needn't be a level. Weight in a distant band can pull a mark far out, and the centre too.", "Densities of states are of both spins, and are converged to about 5%, except beside narrow peaks and in dips. Those at the Fermi level are averaged over about 0.1 eV, so beside a steep edge they take in its tail.", "The rest of the states lies in shells that aren't named, such as most elements' outer s, or in no orbital, as between the atoms. Most metals' empty p shells aren't projected on, so their neighbours' counts and shares take in part of that weight.", "These states are calculated without spin–orbit coupling, which would split Ir 5d."], "values": {"filled_shells": {"Ir 5d": {"electrons_per_atom": 8.4, "centre_eV": -2.91, "lower_mark_eV": -5.1, "upper_mark_eV": -1.5}, "Pd 4d": {"electrons_per_atom": 9.4, "centre_eV": -3.97, "lower_mark_eV": -5.5, "upper_mark_eV": -2.2}, "Al 3p": {"electrons_per_atom": 2.4, "centre_eV": -4.18, "lower_mark_eV": -6.8, "upper_mark_eV": -1.3}}, "states_at_the_fermi_level_per_eV_per_atom": 0.33, "mean_states_per_eV_per_atom_in_ranges_from_the_fermi_level": {"−1.5 to 0 eV": 0.28, "−0.3 to 0 eV": 0.29, "0 to 0.3 eV": 0.37, "0 to 1.5 eV": 0.34}, "shares_at_the_fermi_level_percent": {"Ir 5d": 33, "Pd 4d": 22, "Al 3p": 21, "the rest": 24}, "states_at_the_fermi_level_per_eV_per_atom_of_its_element": {"Ir 5d": 0.43, "Pd 4d": 0.29, "Al 3p": 0.28}}, "structure": {"cell": {"a": 6.112}, "sites": [["Mg", "4a", 0, 0, 0], ["Ir", "4c", 0.25, 0.25, 0.25], ["Pd", "4d", 0.75, 0.75, 0.75], ["Al", "4b", 0.5, 0.5, 0.5]], "relaxed_in": "r²SCAN", "starting_structure": "a calculated one from the Alexandria database"}, "ground_state": {"method": "r²SCAN", "program": "our DFT code", "energy_above_hull_meV_per_atom": 87, "magnetic_order": "none"}, "notes_on_the_results": {"notes": ["Within 1.5 eV of the Fermi level the density of states, per eV and atom and averaged over about 0.1 eV, is highest (0.51) at the lower end of that range. Within 1.5 eV of the Fermi level it is lowest (0.13) at −0.50 eV."]}, "run_times": {"this_property": ["Our DFT code, r²SCAN single point with density of states (4 atoms, 10×10×10 k-mesh, 19×19×19 k-mesh for the density of states): 16 s on 4 vCPUs (AMD EPYC)."]}}